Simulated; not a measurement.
{"formula": "Mg2NiO3", "space_group": "P-3m1", "property": "refractive index and optical absorption", "method": {"name": "r²SCAN+U by independent particles, moved to HSE06's gap, without excitons, local fields, phonons or spin–orbit coupling", "program": "dft", "known_error": "We have no test on magnets, and in our tests on 54 other crystals with direct gaps over 1.2 eV, it missed the refractive index measured below the gap by 3% on average."}, "notes": ["In a magnet one shift for all transitions is crude, and those within an ion's own shell, which colour many such crystals, are missing.", "The onsets share the error of HSE06's gap. In our tests on 44 magnetic insulators of 3d metals, HSE06 missed the measured gap, mostly an edge of absorption, by 0.7 eV on average, and was usually too wide.", "Coordinates of k are in the reciprocal axes of the conventional cell.", "The remaining notes are on the crystal's structure and ground state.", "In our tests on oxides of divalent Mn or Ni, the gap in r²SCAN with a U was mostly too narrow, by up to 1.8 eV.", "r²SCAN+U can choose the wrong magnetic order, or give one to a crystal that really has none."], "caution": "The crystal's structure or ground state is in some doubt; see the notes after the results.", "structure": {"cell": {"a": 2.975, "c": 7.231}, "sites": [["Mg", "2d", "1/3", "2/3", 0.3321], ["Ni", "1a", 0, 0, 0], ["O", "1b", 0, 0, 0.5], ["O", "2d", "1/3", "2/3", 0.8319]], "relaxed_in": "r²SCAN+U (U = 2.4 eV on Ni)", "starting_structure": "a calculated one from the Open Quantum Materials Database"}, "values": {"refractive_index_at_long_wavelengths": 1.82, "electronic_permittivity": 3.33, "refractive_index_at_589_nm": 1.85, "birefringence_at_long_wavelengths": 0.001, "birefringence_at_589_nm": 0.001, "abbe_number": 45, "onset_of_direct_absorption_at_1_per_μm_eV": 5.34, "onset_above_band_gap_eV": 0.26, "onset_of_direct_absorption_at_10_per_μm_eV": 5.67, "direct_absorption_at_589_nm_per_μm": 0, "efficiency_of_an_ideal_solar_cell_0.5_μm_thick_by_direct_absorption_percent": 0.0}, "ground_state": {"method": "r²SCAN+U", "program": "dft", "energy_above_hull_meV_per_atom": 12, "magnetic_order": "ferromagnetic", "kind_of_order_is_decided_in_this_method": false}, "notes_on_the_results": {"notes": ["Every transition is moved up by 1.01 eV, which makes the least direct gap 5.34 eV, as in HSE06. The band gap in HSE06 is 5.07 eV, and without a phonon or the flip of a spin nothing is absorbed between the two.", "The transition across r²SCAN+U's least direct gap, at a point near k = (0.19, 0, 0.41), is weak: its Kane energy 2|p|²/m is 0.49 eV, as a mean over polarisations (0.08 across c and 1.3 along c). No transition at that point up to 3.0 eV higher has a mean Kane energy of 1 eV.", "The polarisations' onsets lie close together: their spread, from where one reaches 1 per μm to where all do, is 0.04 eV.", "Up to 12 eV, the mean ε₂, smoothed, has peaks of 2.3 at 5.9 eV and 3.0 at 7.5 eV.", "The remaining notes are on the crystal's structure and ground state.", "Another structure of this formula, one from OQMD in space group Immm, lies 9 meV per atom below the crystal.", "The magnetic order is undecided, since the lowest states are too close to rank with confidence.", "The gap depends on the order: in r²SCAN+U and on the same k-points, another state, with opposed spins and no net moment, has a gap that is 0.08 eV wider."]}, "run_times": {"this_property": ["HSE06 single point with band energies (6 atoms, 147 k-points, bands at 7 k-points, spin-polarised): 18 s on 16 vCPUs (AMD EPYC).", "r²SCAN+U single point with independent-particle optics, 2 runs (6 atoms, 882 k-points, spin-polarised): 28 s (1 k-point for the optics, 15 empty bands) and 6.5 min (20 empty bands) on 4 vCPUs (AMD EPYC).", "Together these used 33 vCPU-minutes."]}}